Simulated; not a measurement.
{"formula": "Cu2Al2Te3S", "space_group": "C2", "property": "point defect", "of": {"defect": "Co on Cu's site"}, "method": {"name": "r²SCAN+rVV10 supercell at one k-point, searched from several starting structures in PBEsol, corrected for its size, and set against HSE06's band edges", "program": "VASP 6.6.1, with our DFT code for the band edges and the permittivity, and pydefect 0.10.1 for the correction", "known_error": "Twenty-nine levels of Ti to Cu, nearly all in tetrahedral semiconductors, were 0.2 eV from measured ones on average, but both in gaps of over 3.5 eV were 0.8 too high; formation energies were 0.5 eV off for Schottky and Frenkel pairs, nearly all in halides, and a like calculation of neutral oxygen vacancies was 0.8 eV off."}, "notes": ["Charges from +4 to −4 were calculated, in a supercell of 48 atoms whose images lie 10.9 Å apart. There, at one mean-value k-point, away from Γ, VASP relaxed 45 defect structures with PBEsol, and then, with r²SCAN+rVV10, the best at each charge that the defect held. A relaxation stops, often at its first step in the second functional, once it is predicted to gain under 4 meV more in the first or 8 meV in the second, and that gain is counted. One that runs out of steps may have up to 50 meV left. The size correction (after Kumagai and Oba) uses a static permittivity of 9.6 to 10.1 by axis.", "Only the nearest neighbours are listed, so longer bonds may be left out.", "The remaining notes are on the crystal's structure and ground state.", "r²SCAN+rVV10 puts Cu's and Ag's filled d levels too high, so such a compound's gap is typically 0.6 to 1.1 eV too narrow, and can close."], "caution": "Some of these results are doubtful; see the notes after them.", "structure": {"cell": {"a": 12.879, "b": 5.823, "c": 5.836, "beta": 116.21}, "sites": [["Cu", "4c", 0.1137, 0, 0.8369], ["Al", "4c", 0.1178, 0.4522, 0.387], ["Te", "2a", 0, 0.7277, 0], ["Te", "4c", 0.2496, 0.7212, 0.7611], ["S", "2b", 0, 0.229, 0.5]], "relaxed_in": "r²SCAN+rVV10", "starting_structure": "a calculated one from the Open Quantum Materials Database"}, "values": {"host_band_gap_eV": 2.06, "stable_charges": [1, 0], "further_charges_may_be_stable": true, "transition_levels": [{"charges": "+1/0", "above_valence_band_eV": 0.61, "below_conduction_band_eV": 1.45}], "formation_energy_with_fermi_level_at_valence_band_top_eV": {"+1": 0.2, "0": 0.81, "-1": 2.91, "-2": 5.33, "-3": 7.66}, "formation_energy_with_fermi_level_in_mid_gap_eV": 0.81, "growth_for_these_energies": {"favours_the_defect": "most", "chemical_potentials_from_elements_at_0_K_eV": {"Co": -0.23, "Cu": 0.0}, "in_equilibrium_with": ["the phases into which the crystal would decompose, in its place", "elemental Cu", "solid Cu₇Te₄ from OQMD", "solid CuCo₂Te₄ (structure by analogy)"]}, "unpaired_electrons": {"+1": 3, "0": 2}, "capture_of_a_carrier": {"charge_before": 1, "captures": "electron", "zero_phonon_line_eV": 1.45, "relaxation_energy_eV": 0.17, "mean_phonon_energy_meV": 27, "huang_rhys_factor": 6.2, "classical_barrier_to_nonradiative_capture_eV": 2.49, "emission_peak_if_radiative_eV": 1.28, "emission_width_at_300_K_eV": 0.23}}, "ground_state": {"method": "r²SCAN+rVV10", "program": "our DFT code", "energy_above_hull_meV_per_atom": 33, "magnetic_order": "none"}, "notes_on_the_results": {"notes": ["Aligned by the mean electrostatic potential, HSE06's valence-band top lies 0.55 eV below r²SCAN+rVV10's, and its conduction-band bottom 0.09 eV above r²SCAN+rVV10's, whose gap is 1.42 eV with the supercell's settings. These values leave out spin–orbit coupling, which narrows the ground state's gap by 0.07 eV. Unless it is said below, a deep level stays put while those edges move, so its depth changes by that edge's shift.", "No negative state was found to be stable in the gap (though the crossing (0/−1) lies only 0.04 eV inside the conduction band).", "At a charge of +1, with three unpaired electrons and 85% of the atoms' spin on one Co, it has 1 S at 2.30 Å and 3 Te at 2.58 to 2.61 Å, where Cu had 1 S at 2.29 Å and 3 Te at 2.56 to 2.61 Å. At a charge of 0, with two unpaired electrons and 96% of the atoms' spin on one Co, it has 1 S at 2.26 Å and 3 Te at 2.61 Å, where Cu had 1 S at 2.29 Å and 3 Te at 2.56 to 2.61 Å.", "At a charge of −2 it or the atoms near it can rearrange, but the best such structure that was found misses being stable by 0.39 eV where it comes nearest: it has 1 S at 2.23 Å, 1 Al at 2.29 Å and 3 Te at 2.47 to 2.62 Å, where Cu had 1 S at 2.29 Å and 3 Te at 2.56 to 2.61 Å, and lies 0.3 Å off the site, and one Al atom has moved 1.4 Å towards the defect's site.", "These energies put the crystal 33 meV per atom above its competing phases of other formulas, so it is taken as level with them, which narrows the chemical potentials' range or fixes them.", "At a charge of +1 the defect can capture an electron from the conduction-band bottom, which frees 1.45 eV. The atoms then move, by 2.1 amu^½ Å in mass-weighted distance, and give 0.17 eV to phonons, so the emission peaks at 1.28 eV. Of that relaxation, 0.04 eV is the correction for the cell's size, mostly for the ions' polarisation beyond it. The motion and its forces are only those within the cell. By the forces that set off that motion, the phonons' mean energy is 27 meV, and so the Huang–Rhys factor is 6.2. That makes the band 0.16 eV wide at half its height in the cold, and 0.23 eV at 300 K. The two states' parabolas cross 2.5 eV up, which is the classical barrier to capture without light. Any error in HSE06's gap passes into these energies. Stiff modes rule the phonons' mean energy, so the Huang–Rhys factor is a lower bound. This isn't the light of a transition within Co's own d or f shells, which wasn't calculated. In our tests in GaN, this method's emission peaks were 0.15 to 0.9 eV too low.", "Where Co has a partly filled d or f shell, its levels are less sure, since r²SCAN misplaces such a shell. At a charge of +2 a state with four unpaired electrons lay lowest in PBEsol, but had some of its charge in a band. So the one that was kept, with no unpaired electrons, may be an excited state, and that charge more stable than it seems.", "With the Fermi level at the valence-band top, the formation energy is 3.12 eV at a charge of +4, 1.29 eV at +2 and 10.45 eV at −4. By these runs those charges are never stable, and in a larger cell the defect may not keep them."]}, "run_times": {"this_property": ["Our DFT code, r²SCAN single point, 2 runs (8 atoms): 8 s (48 k-points) and 55 s (200 k-points) on 4 vCPUs.", "Our DFT code, r²SCAN single point with band energies, 3 runs (8 atoms): from 7 s (48 k-points, bands at 20 k-points) to 31 s (48 k-points, bands at 106 k-points) on 4 vCPUs, summing to 51 s.", "Our DFT code, HSE06 single point with band energies (8 atoms, 75 k-points, bands at 3 k-points): 91 s on 16 vCPUs (AMD EPYC).", "Our DFT code, r²SCAN DFPT Γ-point phonons, permittivity and Born charges with their ground state (8 atoms, 128 k-points, further k-points of its own for the field's response): 1.9 min on 16 vCPUs (AMD EPYC).", "pydefect, finite-size charge corrections, 49 runs: 2 to 3 s each on 4 vCPUs, summing to 1.8 min.", "Its runs, timed or not, include those on the perfect crystal, and any on an element, but not those behind its hull of competing phases."]}}